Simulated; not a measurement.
{"title": "Selective deposition: a molecule's loss from a full layer of nPrCOOH [butanoic acid] on bare Ru(0001), by heat", "notation": "A star marks what is bound to the surface. Where an atom or a bond is called the face's, it may be the layer's.", "scope": "Only a few sorts of loss were searched, and “the by-product” is whatever leaves the layer. The molecule's going back as it came isn't among them. What a scission leaves on the metal wasn't followed further. No other isomer of what leaves was searched.", "series": [{"series": "Selective deposition: a molecule's loss from a layer of nPrCOOH [butanoic acid] on each surface, by heat", "what_changes": "the surface"}, {"series": "Selective deposition: a molecule's loss from a layer of each inhibitor on bare Ru(0001), by heat", "what_changes": "the inhibitor"}], "method": {"slab": "The slab was cut from the bulk crystal, with 4 atomic layers. The lowest 2 are held at the bulk's places. Its pattern was then repeated in a wider cell. It carries a layer of C₄H₇O₂ from nPrCOOH, held by O–Ru bonds (nPrCOOH → C₄H₇O₂* + ½ H₂), with 10 in the cell, or 6.3 per nm². Learned potentials proposed that packing, and it's full by our own criterion. For each sort of loss up to three molecules were tried, from the half that the potential finds better held (or the nearest pairs, for a disulfide), and the easiest is given. A weaker one may go sooner, and the last ones later. For this record DFT relaxed all but the 50 held atoms of the slab's 230 (Ru₁₀₀C₄₀H₇₀O₂₀), in a periodic cell of 13.49 by 13.49 Å at 120° (1.57 nm²) that is 27.5 Å high.", "dft": "Plane-wave PAW DFT, with a cutoff of 540 eV (around which the plane waves fade out), a 2×2 mesh of k-points shifted from Γ by 0.5 and 0.5 of a step, Gaussian smearing of 0.2 eV and a dipole correction. Structures were converged on r²SCAN+rVV10's own forces, to 0.03 eV/Å unless a doubt says otherwise, by our optimiser, in which a learned potential only chooses the next point. Each energy is then a single point with a search for lower electronic states, magnetic ones included. The values in optB88-vdW, rev-vdW-DF2 and RPBE are such single points on r²SCAN+rVV10's structures, and not those methods' own minima or saddles. RPBE has no dispersion term, so can put a state that dispersion binds, as it does a large adsorbed molecule, far too high.", "search_for_reactions": "The sorts of reaction were chosen by rule, from the molecule's groups and the face's sites. Each was searched with the potential PET-MAD (PET-MAD-S 1.6, learned from r²SCAN without spin), with D3(BJ) added, from many conformers at a few sites of each kind, by climbing from half-made bonds and by driving them. DFT followed the likeliest paths of the likeliest sorts, going by their tops and by how firmly their products are held. A product is its own path's, and a lower one may lie at another site. A saddle has a negative curvature in DFT, and was followed down on both sides. No barrier was searched for between the layer and a path's own start. A lower path, or another reaction altogether, may exist.", "warnings": "The optimiser's points go through the program's interface for dynamics, which can warn of a trajectory's energy whenever the search jumps to an unrelated structure. A real change of electronic state at a given structure shows against its single point, and is then listed as a doubt.", "states": "All of these are r²SCAN+rVV10's, unless a key names another method. An atom's number is its place in the cell, and a bonded neighbour is any atom within about 1.3 times the sum of the covalent radii, which at a saddle can be a mere contact. Energies count from the surface before the step, with any arriving gas far away. An imaginary wavenumber is from DFT's curvature along a direction that the optimiser's model gave, so its size is a lower limit. The dipole is the whole cell's, and is positive where its positive end is on top. Lists of vibrations hold the other atoms still, and so can give a smaller imaginary one. Positions are those of the molecule and the atoms that hold it, with the vacuum along +z."}, "known_errors": ["This method's transition states missed our check against measurements: r²SCAN+rVV10 put 18 of 19, mostly of small molecules on silicon and metals, lower against the gas than experiments do, and was off by 0.38 eV on average (76% of their mean size, or 3.7 decades in a rate at 250 °C), and rev-vdW-DF2 by 0.30 eV (59%). A second check judged r²SCAN+rVV10's mean errors by pass marks that we fixed beforehand. Its measurements are mostly of small molecules, and its desorptions mostly of weakly bound ones, near 200 K. The 55 free-energy barriers to desorption from metals were 22% off, mostly too high, which passes, but is no better than guessing one value for all (rev-vdW-DF2 was 30% off, mostly too low, and misses). Without Au and Ag r²SCAN+rVV10's error is 32%, which would miss. The 31 on bare oxides and graphite were 18% off, which passes (rev-vdW-DF2 was 29% off, and misses). The 20 prefactors of desorption were 1.5 decades off, mostly too high, which only just passes, but is no better than guessing one value for all. The 16 free-energy barriers to a first reaction on metals were 26% off, mostly too low, which misses (rev-vdW-DF2 was 26% off, mostly too low, and misses). The 14 free-energy barriers to a layer's decomposition on metals were 51% off, mostly too high, which misses, and is no better than guessing one value for all (rev-vdW-DF2 was 50% off, and misses). The worst was four times too high, in a perfect layer that left its fragments no free site, and 3 more layers gave no value. The 10 chances that a precursor reacts at a collision were 4.2 decades off, too high in 8, which misses, and is no better than guessing one value for all (rev-vdW-DF2 was 4.0 decades off, too high in 8, and misses). About half of those references are our estimates from the dose that saturates a face, whereas the calculation is for its best site. The 12 chances that H₂ or CH₄ reacts at a collision with a metal were 1.6 decades off, too high in 12, which passes (rev-vdW-DF2 was 1.0 decades off, too high in 10, and passes). The 43 full layers' densities were 27% off, which misses. On metals the outcome was right for 42 of 43 molecules that react on heating, and 18 of 27 that leave whole, which misses. Another 5 of its slowest cases hadn't ended. No rate was checked for a precursor of Mo, Ru or Hf, on a native oxide, or for any precursor on a layer.", "Outside the rates, energies are electronic ones, extrapolated to no smearing, with no zero-point, thermal or entropy terms and no spin–orbit coupling. They hold for this slab and coverage, and the slab's size wasn't varied for this case.", "The layer is one small, perfect patch, and its neighbours' rearranging adds noise to every energy. A molecule beside a gap, a step or an earlier loss may go much sooner. One that has made further bonds to the face or to its neighbours, which this layer leaves out, may go much later.", "These are calculated steps on ideal slabs, and no forecast of whether or where a film grows, even where the methods agree. A rule that we built on such steps called 22 of 50 published cases of selective deposition rightly (44%), where always saying “no selectivity” gets 25."], "doubts": ["An acid's layer on a metal may also decompose by C–H scission, which wasn't searched, and so may go far sooner than this.", "Some of these results are doubtful; see the notes after them."], "reactions": [{"sort": "C–O scission", "equation": "C₄H₇O₂* → C₄H₇O* + O*", "reacting_bonds": {"where_the_path's_search_began": "with the C brought to a Ru atom bonded to one O and nine Ru, for the third molecule that was tried", "bonds_to_break": ["C169–O171"], "pairs_that_the_search_drew_together": ["C169–Ru94"]}, "outcome": "One saddle was found on the path.", "values": [{"quantity": "energy of the highest saddle, from the surface before it", "eV": {"r²SCAN+rVV10": 1.57, "optB88-vdW": 1.43, "rev-vdW-DF2": 1.34, "RPBE": 1.13}, "agreement": "The slab's 3 methods with dispersion agree on the sign, and span 0.23 eV, or 15% of r²SCAN+rVV10's value. RPBE, without dispersion, has the same sign as r²SCAN+rVV10."}, {"quantity": "reaction energy with all the products on the surface, from the surface before it", "eV": {"r²SCAN+rVV10": 1.13, "optB88-vdW": 1.03, "rev-vdW-DF2": 0.97, "RPBE": 0.79}, "agreement": "The slab's 3 methods with dispersion agree on the sign, and span 0.16 eV, or 14% of r²SCAN+rVV10's value. RPBE, without dispersion, has the same sign as r²SCAN+rVV10."}], "states": [{"state": "the path's start", "is": "a minimum", "energy_eV": 0.21, "lengths_Å": {"C169–O171": 1.27, "C169–Ru94": 3.34}, "other_bonds_since_the_reactants": "Ru79–O144 and Ru99–O171 formed, and Ru94–O171 and Ru99–O144 parted"}, {"state": "the saddle", "is": "a saddle", "energy_eV": 1.57, "lengths_Å": {"C169–O171": 1.75, "C169–Ru94": 2.11}, "imaginary_wavenumber_per_cm": 408, "bonded_neighbours_Å": {"Ru94": "O171 2.06, C169 2.11, 9 Ru at 2.66 to 2.75", "C169": "O170 1.27, O171 1.75, C168 1.49, Ru94 2.11", "O171": "C169 1.75, Ru99 2.05, Ru94 2.06, Ru95 2.30"}, "bader_charges_e": {"Ru94": 0.28, "C169": 0.86, "O171": -0.89}, "work_function_eV": 3.36, "dipole_e_Å": 1.5, "other_bonds_since_the_reactants": "Ru79–O144, Ru95–O171 and Ru99–O171 formed, and Ru99–O144 parted"}, {"state": "the path's end", "is": "a minimum", "energy_eV": 1.13, "lengths_Å": {"C169–O171": 2.44, "C169–Ru94": 2.07}, "bonded_neighbours_Å": {"Ru94": "O171 2.05, C169 2.07, 9 Ru at 2.65 to 2.86", "C169": "O170 1.25, C168 1.49, Ru94 2.07", "O171": "Ru95 1.95, Ru99 2.00, Ru94 2.05"}, "bader_charges_e": {"Ru94": 0.34, "C169": 0.76, "O171": -0.91}, "work_function_eV": 3.3, "dipole_e_Å": 1.54, "other_bonds_since_the_reactants": "Ru79–O144, Ru95–O171 and Ru99–O171 formed, and Ru99–O144 parted"}], "vibrations_at_its_top": {"method": "r²SCAN+rVV10, harmonic, with imaginary wavenumbers written as negative", "moving_atoms": "CO", "zero_point_energy_less_the_reactants_eV": -0.09, "wavenumbers_per_cm": [1128, 844, 563, 454, 370, -383]}, "positions_Å": {"the saddle": "Ru94 0.03 7.82 12.46; Ru95 -2.66 7.82 12.28; Ru99 -1.35 10.11 12.22; C168 0.38 8.05 15.68; C169 0.45 8.69 14.33; O170 1.03 9.81 14.26; O171 -1.21 8.79 13.78", "the path's end": "Ru94 0.08 7.85 12.55; Ru95 -2.76 7.77 12.30; Ru99 -1.36 10.15 12.27; C168 0.48 8.10 15.67; C169 0.79 8.65 14.32; O170 1.30 9.79 14.29; O171 -1.52 8.62 13.55"}}], "other_sorts_that_were_searched": [{"sort": "C–C scission", "equation": "C₄H₇O₂* → C₃H₇* + CO₂", "outcome": "The potential ranked it behind those above, so DFT didn't follow it."}], "rates": {"about": "Rates are by transition-state theory, from each named method's energies on r²SCAN+rVV10's structures, with a value for each temperature. The spread is the range of the methods' logarithms. rev-vdW-DF2 and optB88-vdW are close kin, so their agreement shows little. Gases are ideal, with their translation, rigid rotation, symmetry number and spin. Calculated vibrations are r²SCAN+rVV10's harmonic ones, of the whole molecule and of the surface's light atoms that it engages. A small imaginary one counts as real, and any under 50 cm⁻¹ is raised to that. Estimated vibrations come from a rule of ours, which turns a gas's rigid motions into soft vibrations and is fitted to calculated ones, so their prefactors are only typical ones. On 919 calculated states, most of them outside that fit, it misses the free energy's thermal part by 12% on average (about 13-fold in a rate at 280 °C), and by far more with bulky ligands, so it's shifted to match a like calculated state where there is one. “At once” marks a constant over kT/h, about 10¹³ s⁻¹, where this theory fails and no spread is given. A reaction's rate is how fast an unreacted site is converted for good, if that were its only reaction. A product can fall back until its by-product leaves, or until a further step uses it up, which is assumed to take a second. Only the time that a site spends unreacted is counted, so a rate can exceed that step's. Tunnelling, other conformers and a weakly bound molecule's free gliding are left out, so the spread isn't the whole error. These are single steps on an ideal face, and not rates of growth.", "celsius": [150, 250, 350, 450], "reactions": [{"equation": "C₄H₇O₂* → C₄H₇O* + O*", "note": "By r²SCAN+rVV10 at 150 °C its product mostly falls back, so its rate rests on the assumed further step, and would be higher if that is quicker, as when its parts move apart on the metal or one of them desorbs.", "vibrations": "calculated and estimated", "over_its_transition_state": {"log10_prefactor_per_second_at_250_C": 13.3, "arrhenius_activation_energy_eV_at_250_C": {"r²SCAN+rVV10": 1.52, "rev-vdW-DF2": 1.29, "optB88-vdW": 1.38}, "log10_rate_constant_per_second": {"r²SCAN+rVV10": [-4.8, -1.4, 1.0, 2.7], "rev-vdW-DF2": [-2.0, 0.9, 2.9, 4.3], "optB88-vdW": [-3.1, 0.0, 2.1, 3.7], "spread": [2.8, 2.3, 1.9, 1.6]}}, "log10_reverse_rate_constant_per_second": {"r²SCAN+rVV10": [7.7, 8.8, 9.6, 10.1], "rev-vdW-DF2": [8.6, 9.5, 10.1, 10.6], "optB88-vdW": [8.3, 9.2, 9.9, 10.4], "spread": [0.9, 0.7, 0.5, 0.5]}, "log10_rate_of_first_reaching_its_product_per_site_per_second": {"r²SCAN+rVV10": [-4.8, -1.4, 1.0, 2.7], "rev-vdW-DF2": [-2.0, 0.9, 2.9, 4.3], "optB88-vdW": [-3.1, 0.0, 2.1, 3.7], "spread": [2.8, 2.3, 1.9, 1.6]}, "log10_rate_per_site_per_second": {"r²SCAN+rVV10": [-12.5, -10.2, -8.6, -7.4], "rev-vdW-DF2": [-10.6, -8.6, -7.3, -6.3], "optB88-vdW": [-11.4, -9.2, -7.8, -6.7], "spread": [1.9, 1.6, 1.3, 1.1]}}]}, "notes_on_the_results": {"doubts": ["In C₄H₇O₂* → C₄H₇O* + O* nothing was followed to the gas. Its products lie where the path ended, which may be far above their lowest places. So the molecule may decompose nearly as fast as it crosses that top."]}, "run_times": ["r²SCAN+rVV10 relaxation, with the learned potential PET-MAD choosing the steps (230 atoms): 848 s on 16 vCPUs (Intel Xeon).", "r²SCAN+rVV10 single point, with a search for lower electronic states, 4 runs (230 atoms): 1,793 to 4,973 s each on 16 vCPUs (AMD EPYC, Intel Xeon).", "search for the step's paths with the learned potential PET-MAD and D3(BJ), 2 runs (230 atoms): 6,102 to 8,695 s each on 32 vCPUs (AMD EPYC).", "r²SCAN+rVV10 search for saddles and their ends in the DFT code, with the learned potential PET-MAD choosing the steps (230 atoms): 2,245 s on 16 vCPUs (AMD EPYC).", "rev-vdW-DF2 single point, with a search for lower electronic states (230 atoms): 1,097 s on 16 vCPUs (AMD EPYC).", "optB88-vdW single point, with a search for lower electronic states (230 atoms): 3,581 s on 16 vCPUs (Intel Xeon).", "RPBE single point, with a search for lower electronic states (230 atoms): 1,582 s on 16 vCPUs (Intel Xeon).", "rev-vdW-DF2 single points on 2 structures in the DFT code, with a search for lower electronic states (230 atoms): 1,876 s on 16 vCPUs (AMD EPYC).", "optB88-vdW single points on 2 structures in the DFT code, with a search for lower electronic states (230 atoms): 3,375 s on 16 vCPUs (Intel Xeon).", "RPBE single points on 2 structures in the DFT code, with a search for lower electronic states (230 atoms): 1,804 s on 16 vCPUs (AMD EPYC).", "r²SCAN+rVV10 force constants by finite differences in the DFT code, 2 runs (230 atoms): 1,193 to 1,819 s each on 16 vCPUs (AMD EPYC, Intel Xeon)."]}